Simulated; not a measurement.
{"formula": "Cd5OS4", "space_group": "I-4m2", "property": "point defect", "of": {"defect": "N on O's site"}, "method": {"name": "HSE06 supercell at one k-point, with the atoms held where r²SCAN left them after a search in PBEsol, and corrected for its size", "program": "VASP 6.6.1, with our DFT code for the band gap and the permittivities, our DFT code for the step to the valence-band top, and pydefect 0.10.1 for the correction", "known_error": "Only two deep acceptors' levels were checked, which were 0.06 and 0.13 eV deeper than measured. Any check of this hybrid's levels against measurement, here or in the notes, used r²SCAN's step from the supercell's highest filled level to the valence-band top. None was repeated with the hybrid's own step, which is used here. That step is calculated in our DFT code, and is taken to be the same in VASP."}, "notes": ["Charges from +1 to −1 were calculated, in a supercell of 90 atoms whose images lie 12.3 Å apart. There, at one mean-value k-point, away from Γ, VASP relaxed eight defect structures with PBEsol, and then, with r²SCAN, the best at each charge that the defect held. A relaxation stops, often at its first step in the second functional, once it is predicted to gain under 4 meV more in the first or 8 meV in the second, and that gain is counted. One that runs out of steps may have up to 50 meV left. The size correction (after Kumagai and Oba) uses a static permittivity of 9.7 to 10.2 by axis.", "Only the nearest neighbours are listed, so longer bonds may be left out.", "The remaining notes are on the crystal's structure and ground state.", "The gap of an oxide of Zn, Cd, In or tetravalent Sn in r²SCAN is often half the real one."], "values": {"host_band_gap_eV": 1.74, "stable_charges": null, "transition_levels": [{"charges": "0/-1", "above_valence_band_eV": 1.6, "below_conduction_band_eV": 0.14}]}, "structure": {"cell": {"a": 4.093, "c": 27.639}, "sites": [["Cd", "2a", 0, 0, 0], ["Cd", "4e", 0, 0, 0.2165], ["Cd", "4e", 0, 0, 0.3913], ["O", "2c", 0, 0.5, 0.25], ["S", "4f", 0, 0.5, 0.0543], ["S", "4f", 0, 0.5, 0.6627]], "relaxed_in": "r²SCAN", "starting_structure": "a calculated one, made by putting other elements into a structure from the Materials Project or the Crystallography Open Database and relaxing it with the learned potential PET-OMat"}, "ground_state": {"method": "r²SCAN", "program": "our DFT code", "energy_above_hull_meV_per_atom": 48, "magnetic_order": "none"}, "notes_on_the_results": {"notes": ["VASP then ran HSE06 on two of the defect's structures and on the perfect cell, with the atoms held. Those are the states that were stable in r²SCAN or might become so, and the hybrid hasn't tested any other charge. The valence-band top is the perfect cell's highest level, moved by HSE06's own step from its k-point to the true top, and the gap of 1.7 eV is HSE06's by our DFT code. The step from the perfect cell's highest filled level to the valence-band top is 0.10 eV, by two HSE06 runs in our DFT code on r²SCAN's structures: the perfect supercell at its one k-point, and the crystal's own cell on a k-mesh. Having only one k-point shifts that level, usually downwards through the exact exchange, and counting the step from it cancels that error.", "The level (0/−1) lies 1.60 eV above the valence-band top and 0.14 eV below the conduction-band bottom.", "Counting from the valence-band top, the study from r²SCAN's energies, in the same gap, has (0/−1) at 1.58 eV.", "At a charge of −1, it has 4 Cd at 2.17 Å, where O had 4 Cd at 2.25 Å. At a charge of 0, with one unpaired electron and 86% of the atoms' spin on one N, it has 4 Cd at 2.26 Å, where O had 4 Cd at 2.25 Å.", "With two or more holes, this defect may have a lower structure than the search found, since the atoms around it can then bond or move in more ways than were tried. So the values that this is likeliest to change aren't given, and the others are for the structures that were found."]}, "run_times": {"this_property": ["Our DFT code, r²SCAN single point (10 atoms, 49 k-points): 9 s on 4 vCPUs (AMD EPYC).", "Our DFT code, HSE06 single point with band energies (10 atoms, 81 k-points, bands at 1 k-point): 65 s on 16 vCPUs (AMD EPYC).", "Our DFT code, r²SCAN single point with band energies (10 atoms, 147 k-points, bands at 4 k-points): 14 s on 4 vCPUs (AMD EPYC).", "Our DFT code, r²SCAN DFPT Γ-point phonons, permittivity and Born charges with their ground state (10 atoms, 128 k-points, further k-points of its own for the field's response): 92 s on 16 vCPUs (AMD EPYC).", "pydefect, finite-size charge corrections, 9 runs: 2 to 3 s each on 4 vCPUs (AMD EPYC), summing to 24 s.", "Our DFT code, HSE06 single point of the perfect supercell for the step to the valence-band top (90 atoms, 1 k-point): 2.4 min on 16 vCPUs (Intel Xeon).", "Our DFT code, HSE06 single point with band edges for the step to the valence-band top (10 atoms, 72 k-points): 71 s on 16 vCPUs (Intel Xeon).", "Its runs, timed or not, include those on the perfect crystal, and the semilocal search for the defect's structures."]}}